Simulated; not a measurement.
{"material": "amorphous SiO₂/largely crystalline HfO₂ with an oxide layer of 75% Sr and 25% Mo", "family": "dipole layers between amorphous silica and largely crystalline hafnia", "design": {"dopant": "Sr", "codopant": "Mo", "share": 25}, "added_cations_1e14_per_cm2": {"Mo": 1.81, "Sr": 5.44}, "method": "Learned potentials made this structure. NEP89 quenched the two films, and PET-MAD relaxed them, and then, with every mass set to 25 u, melted the middle of the stack at 5000 K, held it at 3200 K for 4.5 ps, cooled it to 1400 K in 9 ps and then to 100 K, and relaxed it. r²SCAN at 500 eV (PAW, Γ point, dipole correction) then relaxed it for up to 12 steps, towards 0.12 eV/Å. Atoms tagged 0 stayed where the potentials put them, and those tagged 2 moved as one body. The undoped stacks' and crystalline oxides' values were calculated beforehand in the DFT code, with the same PAW files. A threshold shift is the vacuum step of a blank, which is the same stack with a layer of HfO₂, less this stack's.", "check_against_measurements": "This method missed its check: for six elements, differences between mean shifts were 0.32 V off, where 0.25 was allowed and predicting no change gives 0.44. That supports a large change's direction, and not its size. The other quantities are unchecked. No measured shift was compared for Mo. Measured with Sr alone, in other stacks: the most negative of five caps of unknown dose (Kirsch et al., Applied Physics Letters, 2008), whose shifts were 0.25 to 0.6 V in size (Sivasubramani et al., VLSI Symposium 2007).", "limits": "There is no silicon channel, gate metal or fixed charge, and the layer was put at the interface by hand. The potentials have no explicit long-range electrostatics. PET-MAD's energies favour large dipoles more than r²SCAN's do, so it probably exaggerates differences between layers. The slab's free faces can set its gap. The melt's height is fixed by an assumed volume for each oxide, which the added thickness mostly repeats.", "note": "This is one small glass. Its step scatters from glass to glass by 0.6 to 1.2 V, depending on the layer, so only the mean of many is a prediction. A state's shares are as the DFT code divides it among the atoms, and another division would give other shares.", "zero_of_the_shifts": "The blank only adds HfO₂ to HfO₂, which should shift nothing, yet its vacuum step lies 0.26 ± 0.05 V from that of the stack with no layer, for an unknown cause. So the zero of these shifts is unsure by about that much, and those from the blank were mostly more negative than the measured ones.", "threshold_shift_of_all_cells_V": {"mean": -0.851, "standard_error": 0.081, "cells": 127, "mean_from_the_stack_with_no_layer": -0.588}, "r2SCAN": {"vacuum_step_hafnia_less_silica_eV": -0.175, "slab_gap_eV": 2.939, "highest_filled_state_shares": {"O": 0.94, "Si": 0.0, "Hf": 0.03, "Sr": 0.03, "Mo": 0.0}, "lowest_empty_state_shares": {"O": 0.4, "Si": 0.01, "Hf": 0.0, "Sr": 0.02, "Mo": 0.57}, "threshold_shift_V": -1.452, "largest_force_left_eV_per_angstrom": 0.115, "dopants": {"Mo": {"effective_coordination_number": 3.92, "oxygen_bond_angstrom": 1.779, "share_of_its_oxygens_on_Si": 0.12, "share_of_its_oxygens_on_Hf": 0.25}, "Sr": {"effective_coordination_number": 5.05, "oxygen_bond_angstrom": 2.517, "share_of_its_oxygens_on_Si": 0.44, "share_of_its_oxygens_on_Hf": 0.36}}, "Si_O_Si_bridges": 45, "oxygens_on_one_Si": 6, "O_O_bonds": 0}, "structure_from_the_learned_potentials": {"cell_angstrom": [10.5, 10.5, 30.0], "elements": "O O O Si O Si Si Si O O O O O O Si O Si Si O O O O O O Si O Si O O Si Si Si O Si O O O Si Si O O O O O O O O Si O O O Si O Si O O O O O O Si O Si O Si O Si O Si O Si O O O O O O O Hf O O O O O O Hf Hf Hf O Hf O Hf O O Hf O O O O O O O O O O Hf O O Hf O O O O Hf O Hf Hf O O O O Hf O Hf O O Hf O O O Hf Hf O O Hf Hf Hf Hf O Hf Hf O O Hf O Sr O O O O Mo O O O O Sr Sr O Sr Mo Sr O O Sr", "tags": "10100011111111100111100011000101010111110011101110101110000000100111000011211211212212221111122212121121122211221111222221211221111121222221222111111111111111111111", "positions_angstrom": [[5.295, 7.944, 11.623], [4.009, 0.845, 6.013], [0.59, 0.55, 12.345], [4.506, 9.771, 6.128], [3.148, 3.468, 6.48], [2.521, 4.906, 7.077], [3.155, 4.845, 9.98], [9.294, 2.918, 9.516], [5.268, 10.45, 12.609], [7.11, 6.146, 10.839], [9.817, 2.728, 12.753], [9.731, 9.319, 13.543], [1.862, 5.414, 10.722], [8.552, 7.193, 12.798], [5.942, 1.152, 13.555], [4.399, 2.02, 8.373], [7.486, 9.611, 6.32], [3.742, 1.905, 9.917], [10.432, 0.795, 15.145], [3.08, 0.537, 10.333], [7.51, 9.483, 12.212], [7.993, 0.663, 6.178], [10.472, 0.589, 6.563], [8.596, 8.468, 5.905], [6.028, 9.433, 11.602], [8.087, 4.626, 12.749], [9.773, 7.464, 6.461], [3.448, 8.718, 5.417], [9.188, 4.302, 8.59], [3.723, 2.842, 12.586], [3.411, 1.947, 7.076], [8.397, 5.916, 11.797], [0.634, 7.739, 5.572], [0.603, 2.129, 11.906], [2.069, 1.305, 7.734], [1.898, 9.757, 14.195], [3.2, 2.806, 18.859], [8.921, 8.701, 12.273], [0.846, 6.545, 11.235], [8.17, 3.041, 10.677], [2.666, 6.396, 6.369], [0.243, 10.16, 8.958], [9.397, 8.725, 10.702], [2.825, 3.273, 9.972], [2.087, 2.58, 12.498], [9.349, 5.873, 6.388], [5.942, 9.868, 10.053], [0.466, 10.412, 13.916], [1.14, 7.797, 10.125], [8.902, 1.745, 8.456], [4.616, 2.425, 11.292], [9.834, 4.478, 7.102], [4.495, 5.557, 10.642], [8.279, 3.059, 12.297], [0.177, 2.498, 10.354], [1.863, 9.152, 7.257], [10.144, 7.732, 8.038], [6.03, 9.548, 5.547], [9.42, 3.087, 6.297], [0.948, 4.583, 7.251], [9.185, 1.55, 6.856], [3.348, 5.159, 8.434], [5.62, 6.704, 10.532], [7.209, 9.273, 7.882], [2.166, 7.961, 6.143], [7.124, 2.093, 12.883], [10.426, 8.615, 9.4], [9.833, 5.861, 11.032], [1.078, 0.036, 7.618], [4.611, 9.432, 7.726], [5.838, 8.989, 8.68], [5.655, 7.423, 9.069], [8.009, 6.612, 18.29], [10.013, 4.325, 16.999], [1.654, 4.344, 24.531], [4.058, 0.833, 17.089], [8.442, 9.82, 18.699], [4.093, 0.835, 24.581], [9.699, 0.827, 19.42], [8.24, 4.496, 20.231], [1.689, 2.597, 22.574], [6.298, 4.996, 16.479], [1.653, 0.844, 24.527], [6.906, 7.838, 24.532], [0.53, 0.878, 20.967], [5.531, 4.338, 23.058], [0.283, 4.34, 23.055], [8.199, 6.087, 24.155], [0.552, 2.42, 18.84], [7.096, 2.581, 20.382], [7.448, 7.436, 15.795], [1.745, 6.105, 20.443], [3.265, 6.781, 14.98], [4.096, 4.337, 24.582], [5.53, 0.836, 23.058], [9.344, 0.84, 24.583], [0.479, 9.704, 18.977], [1.691, 9.588, 22.573], [8.293, 0.83, 20.832], [9.347, 4.339, 24.581], [9.97, 8.095, 16.906], [5.672, 9.592, 19.031], [9.662, 2.592, 22.765], [2.999, 0.794, 20.491], [8.307, 7.883, 20.469], [8.197, 9.587, 24.157], [9.667, 9.592, 22.768], [4.414, 2.587, 22.768], [7.124, 9.635, 20.42], [0.519, 4.242, 20.797], [6.941, 6.089, 22.572], [9.665, 6.089, 22.762], [3.023, 4.35, 20.888], [4.368, 4.359, 19.448], [5.776, 7.83, 20.916], [9.829, 4.156, 18.928], [8.196, 2.589, 24.158], [4.416, 9.586, 22.765], [6.942, 9.583, 22.574], [6.906, 4.341, 24.528], [1.655, 7.838, 24.525], [4.41, 0.794, 19.021], [1.692, 6.086, 22.569], [9.769, 7.99, 18.853], [0.533, 7.876, 20.863], [4.416, 6.086, 22.765], [0.28, 0.842, 23.058], [5.709, 2.62, 18.86], [5.789, 0.905, 20.859], [5.785, 4.286, 20.944], [1.887, 9.519, 20.437], [1.901, 2.589, 20.447], [9.347, 7.837, 24.578], [3.165, 9.334, 18.76], [0.283, 7.838, 23.053], [5.534, 7.836, 23.058], [2.947, 6.086, 24.154], [2.946, 2.588, 24.156], [4.096, 7.836, 24.582], [7.197, 6.188, 20.45], [2.947, 9.585, 24.156], [6.939, 2.587, 22.575], [6.903, 0.837, 24.528], [4.434, 7.807, 19.321], [3.204, 6.04, 18.952], [3.204, 9.233, 16.233], [3.755, 4.432, 13.075], [5.728, 6.017, 19.03], [0.204, 6.115, 19.043], [1.161, 7.165, 12.641], [6.575, 6.602, 17.084], [3.459, 4.074, 15.909], [1.202, 4.805, 14.634], [4.577, 2.103, 13.807], [3.032, 7.801, 20.779], [8.446, 9.833, 15.987], [5.481, 2.557, 16.314], [8.518, 2.422, 18.845], [2.579, 9.273, 11.868], [2.917, 5.132, 14.61], [9.802, 6.24, 15.455], [6.486, 0.674, 14.969], [5.064, 7.621, 17.179], [1.155, 2.677, 16.378]]}, "structure_after_r2SCAN": {"cell_angstrom": [10.5, 10.5, 30.0], "elements": "O O O Si O Si Si Si O O O O O O Si O Si Si O O O O O O Si O Si O O Si Si Si O Si O O O Si Si O O O O O O O O Si O O O Si O Si O O O O O O Si O Si O Si O Si O Si O Si O O O O O O O Hf O O O O O O Hf Hf Hf O Hf O Hf O O Hf O O O O O O O O O O Hf O O Hf O O O O Hf O Hf Hf O O O O Hf O Hf O O Hf O O O Hf Hf O O Hf Hf Hf Hf O Hf Hf O O Hf O Sr O O O O Mo O O O O Sr Sr O Sr Mo Sr O O Sr", "tags": "10100011111111100111100011000101010111110011101110101110000000100111000011211211212212221111122212121121122211221111222221211221111121222221222111111111111111111111", "positions_angstrom": [[5.31, 7.901, 11.612], [4.009, 0.845, 6.013], [0.397, 0.523, 12.143], [4.506, 9.771, 6.128], [3.148, 3.468, 6.48], [2.521, 4.906, 7.077], [3.157, 4.839, 9.976], [9.246, 2.933, 9.501], [5.185, 10.433, 12.552], [7.12, 6.106, 10.742], [9.714, 2.706, 12.693], [9.69, 9.261, 13.435], [1.853, 5.431, 10.661], [8.49, 7.164, 12.717], [5.794, 1.184, 13.476], [4.399, 2.02, 8.373], [7.486, 9.611, 6.32], [3.709, 1.901, 9.893], [10.316, 0.799, 14.948], [3.04, 0.529, 10.256], [7.467, 9.484, 12.183], [7.993, 0.663, 6.178], [10.472, 0.589, 6.563], [8.596, 8.468, 5.905], [5.984, 9.411, 11.591], [8.027, 4.616, 12.695], [9.773, 7.464, 6.461], [3.448, 8.718, 5.417], [9.188, 4.302, 8.59], [3.586, 2.85, 12.51], [3.411, 1.947, 7.076], [8.377, 5.88, 11.729], [0.634, 7.739, 5.572], [0.489, 2.115, 11.833], [2.069, 1.305, 7.734], [1.821, 9.836, 13.91], [2.491, 2.927, 18.465], [8.858, 8.67, 12.192], [0.823, 6.53, 11.19], [8.091, 3.028, 10.626], [2.666, 6.396, 6.369], [0.243, 10.16, 8.958], [9.308, 8.684, 10.618], [2.793, 3.274, 9.95], [1.97, 2.504, 12.437], [9.349, 5.873, 6.388], [5.905, 9.863, 10.045], [0.357, 10.427, 13.729], [1.105, 7.801, 10.102], [8.902, 1.745, 8.456], [4.554, 2.418, 11.259], [9.834, 4.478, 7.102], [4.512, 5.525, 10.616], [8.182, 3.042, 12.249], [0.136, 2.568, 10.3], [1.863, 9.152, 7.257], [10.144, 7.732, 8.038], [6.03, 9.548, 5.547], [9.42, 3.087, 6.297], [0.948, 4.583, 7.251], [9.185, 1.55, 6.856], [3.348, 5.159, 8.434], [5.626, 6.676, 10.512], [7.209, 9.273, 7.882], [2.166, 7.961, 6.143], [7.003, 2.097, 12.81], [10.401, 8.621, 9.386], [9.823, 5.824, 10.992], [1.078, 0.036, 7.618], [4.611, 9.432, 7.726], [5.838, 8.989, 8.68], [5.655, 7.423, 9.069], [7.424, 6.661, 17.934], [9.467, 4.308, 16.652], [0.966, 4.446, 24.142], [3.557, 1.044, 16.745], [7.819, 9.871, 18.338], [3.405, 0.936, 24.192], [9.03, 0.918, 19.053], [7.576, 4.57, 19.875], [1.001, 2.699, 22.185], [5.82, 5.138, 16.012], [0.965, 0.946, 24.138], [6.217, 7.94, 24.142], [-0.142, 0.973, 20.591], [4.842, 4.44, 22.668], [-0.406, 4.442, 22.666], [7.51, 6.189, 23.766], [-0.118, 2.487, 18.502], [6.438, 2.695, 20.027], [6.933, 7.599, 15.445], [1.102, 6.195, 20.056], [3.012, 6.842, 14.766], [3.407, 4.438, 24.192], [4.842, 0.938, 22.669], [8.655, 0.941, 24.194], [-0.162, 9.822, 18.609], [1.003, 9.69, 22.184], [7.618, 0.924, 20.45], [8.658, 4.44, 24.192], [9.472, 8.098, 16.637], [5.04, 9.7, 18.654], [8.974, 2.693, 22.376], [2.336, 0.917, 20.134], [7.63, 7.953, 20.11], [7.509, 9.688, 23.768], [8.979, 9.694, 22.378], [3.726, 2.688, 22.379], [6.478, 9.714, 20.04], [-0.153, 4.326, 20.419], [6.252, 6.191, 22.183], [8.977, 6.191, 22.373], [2.361, 4.462, 20.496], [3.697, 4.467, 19.048], [5.102, 7.914, 20.52], [9.176, 4.217, 18.563], [7.508, 2.69, 23.769], [3.727, 9.687, 22.376], [6.253, 9.685, 22.185], [6.217, 4.442, 24.139], [0.967, 7.939, 24.136], [3.78, 0.891, 18.696], [1.003, 6.187, 22.18], [9.159, 8.061, 18.57], [-0.135, 7.981, 20.454], [3.727, 6.188, 22.376], [-0.409, 0.944, 22.669], [5.034, 2.76, 18.543], [5.115, 1.008, 20.469], [5.109, 4.41, 20.561], [1.24, 9.641, 20.056], [1.229, 2.69, 20.087], [8.659, 7.939, 24.188], [2.561, 9.489, 18.4], [-0.406, 7.94, 22.664], [4.845, 7.938, 22.669], [2.258, 6.188, 23.764], [2.257, 2.69, 23.767], [3.407, 7.938, 24.192], [6.517, 6.252, 20.075], [2.258, 9.687, 23.766], [6.251, 2.689, 22.186], [6.214, 0.939, 24.139], [3.792, 7.895, 18.938], [2.549, 6.148, 18.549], [2.94, 9.391, 15.936], [3.545, 4.435, 12.935], [5.093, 6.085, 18.614], [-0.425, 6.167, 18.681], [1.157, 7.137, 12.589], [6.051, 6.725, 16.687], [3.119, 4.168, 15.745], [0.9, 4.903, 14.427], [4.428, 2.112, 13.718], [2.361, 7.903, 20.373], [8.204, 9.882, 15.714], [5.227, 2.675, 16.134], [7.824, 2.508, 18.45], [2.558, 9.246, 11.744], [2.619, 5.209, 14.412], [9.376, 6.215, 15.251], [6.29, 0.737, 14.905], [4.547, 7.75, 16.848], [0.903, 2.741, 16.239]]}, "run_times": ["melt and quench of 2 cells with the learned potential PET-MAD, 64 runs (164 atoms): 2,013 to 4,847 s each on 4 vCPUs (AMD EPYC, Intel Xeon).", "r²SCAN relaxation, 128 runs (164 atoms): 104 to 1,006 s each on 16 vCPUs (AMD EPYC, Intel Xeon).", "HSE06 single point, 4 runs (164 atoms): 482 to 941 s each on 16 vCPUs (AMD EPYC, Intel Xeon)."]}